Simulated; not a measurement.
{"formula": "ZnInAlO4", "space_group": "Cmcm", "property": "point defect", "of": {"defect": "N on O's site", "site": ["O", "8g", 0.2355, 0.5143, 0.25]}, "method": {"name": "r²SCAN supercell at one k-point, searched from several starting structures in PBEsol, corrected for its size, and set against HSE06's band edges", "program": "VASP 6.6.1, with our DFT code for the band edges and the permittivity, and pydefect 0.10.1 for the correction", "known_error": "Twenty-four acceptors' levels were 0.26 eV from measured ones on average, and mostly too deep; formation energies were 0.5 eV off for Schottky and Frenkel pairs, nearly all in halides, and a like calculation of neutral oxygen vacancies was 0.8 eV off."}, "notes": ["Charges from +1 to −1 were calculated, in a supercell of 84 atoms whose images lie 9.7 Å apart. There, at one mean-value k-point, away from Γ, VASP relaxed eleven defect structures with PBEsol, and then, with r²SCAN, the best at each charge that the defect held. A relaxation stops, often at its first step in the second functional, once it is predicted to gain under 4 meV more in the first or 8 meV in the second, and that gain is counted. One that runs out of steps may have up to 50 meV left. The size correction (after Kumagai and Oba) uses a static permittivity of 8.0 to 18.5 by axis. Of two sites it is on the one that is lowest at a charge of −1, by 0.57 eV in PBEsol. Its other charges were started only there, and on another site its levels may differ.", "The remaining notes are on the crystal's structure and ground state.", "The gap of an oxide of Zn, Cd, In or tetravalent Sn in r²SCAN is often half the real one."], "caution": "Some of these results are doubtful; see the notes after them.", "values": {"host_band_gap_eV": 3.33, "stable_charges": [0, -1], "transition_levels": [{"charges": "0/-1", "above_valence_band_eV": 1.47, "below_conduction_band_eV": 1.86}], "formation_energy_with_fermi_level_at_valence_band_top_eV": {"+1": 3.96, "0": 3.11, "-1": 4.58}, "formation_energy_with_fermi_level_in_mid_gap_eV": 2.91, "growth_for_these_energies": {"favours_the_defect": "most", "chemical_potentials_from_elements_at_0_K_eV": {"N": -1.03, "O": -3.07}, "in_equilibrium_with": ["the phases into which the crystal would decompose, in its place", "N₂ gas at 1000 K and 1 bar", "solid In₂O₃ from the Materials Project", "solid InO from Alexandria"]}, "unpaired_electrons": {"0": 1, "-1": 0}, "capture_of_a_carrier": {"charge_before": 0, "captures": "electron", "zero_phonon_line_eV": 1.87, "relaxation_energy_eV": 0.98, "mean_phonon_energy_meV": 58, "huang_rhys_factor": 16.9, "classical_barrier_to_nonradiative_capture_eV": 0.2, "emission_peak_if_radiative_eV": 0.88, "emission_width_at_300_K_eV": 0.62}}, "structure": {"cell": {"a": 5.771, "b": 8.797, "c": 6.348}, "sites": [["Zn", "4c", 0, 0.3353, 0.25], ["In", "4a", 0, 0, 0], ["Al", "4c", 0, 0.6494, 0.25], ["O", "8f", 0, 0.2409, 0.5213], ["O", "8g", 0.2355, 0.5143, 0.25]], "relaxed_in": "r²SCAN", "starting_structure": "a calculated one from the Alexandria database"}, "ground_state": {"method": "r²SCAN", "program": "our DFT code", "energy_above_hull_meV_per_atom": 92, "magnetic_order": "none"}, "notes_on_the_results": {"notes": ["Aligned by the mean electrostatic potential, HSE06's valence-band top lies 0.87 eV below r²SCAN's, and its conduction-band bottom 0.22 eV above r²SCAN's, whose gap is 2.24 eV with the supercell's settings. Unless it is said below, a deep level stays put while those edges move, so its depth changes by that edge's shift.", "At a charge of −1, it has 1 Al at 1.82 Å, 1 Zn at 1.96 Å and 2 In at 2.11 Å, where O had 1 Al at 1.81 Å, 1 Zn at 2.08 Å and 2 In at 2.21 Å. At a charge of 0, with one unpaired electron and 64% of the atoms' spin on one N, it has 1 Al at 1.88 Å, 1 Zn at 2.02 Å and 2 In at 2.24 Å, where O had 1 Al at 1.81 Å, 1 Zn at 2.08 Å and 2 In at 2.21 Å.", "These energies put the crystal 92 meV per atom above its competing phases of other formulas, so it is taken as level with them, which narrows the chemical potentials' range or fixes them.", "At a charge of 0 the defect can capture an electron from the conduction-band bottom, which frees 1.87 eV. The atoms then move, by 2.3 amu^½ Å in mass-weighted distance, and give 0.98 eV to phonons, so the emission peaks at 0.88 eV. Of that relaxation, 0.36 eV is the correction for the cell's size, mostly for the ions' polarisation beyond it. The motion and its forces are only those within the cell. By the forces that set off that motion, the phonons' mean energy is 58 meV, and so the Huang–Rhys factor is 17. That makes the band 0.56 eV wide at half its height in the cold, and 0.62 eV at 300 K. The two states' parabolas cross 0.20 eV up, which is the classical barrier to capture without light. Any error in HSE06's gap passes into these energies. Stiff modes rule the phonons' mean energy, so the Huang–Rhys factor is a lower bound. In our tests in GaN, this method's emission peaks were 0.15 to 0.9 eV too low.", "N₂ and O₂ are taken as no richer than at 1000 K and 1 bar, and all else is at 0 K. No growth is in equilibrium with so unstable a crystal. Its own atoms' chemical potentials are on average 0.09 eV higher than those that are used, and one element's may be many times that, which would shift the formation energies, but not the levels.", "Only the nearest neighbours are listed, so longer bonds may be left out. HSE06 often makes so wide a gap too narrow, by a few tenths of an eV or, in the widest, by over 2 eV, so levels may lie further from one edge or both than is given, and one just inside the true gap may be missed. The edges' error also passes into the formation energies of charged states, and of those with a shallow or localised carrier."]}, "run_times": {"this_property": ["Our DFT code, r²SCAN single point (14 atoms, 60 k-points): 17 s on 4 vCPUs (Intel Xeon).", "Our DFT code, HSE06 single point (14 atoms, 64 k-points): 25 s on 16 vCPUs (AMD EPYC).", "Our DFT code, r²SCAN single point with band energies (14 atoms, 180 k-points, bands at 4 k-points): 10 s on 4 vCPUs (Intel Xeon 6975P-C).", "Our DFT code, r²SCAN DFPT Γ-point phonons, permittivity and Born charges with their ground state (14 atoms, 90 k-points, further k-points of its own for the field's response): 3.3 min on 4 vCPUs (Intel Xeon Platinum 8375C).", "pydefect, finite-size charge corrections, 12 runs: 2 to 3 s each on 4 vCPUs (AMD EPYC), summing to 27 s.", "Its runs, timed or not, include those on the perfect crystal, and any on an element, but not those behind its hull of competing phases."]}}